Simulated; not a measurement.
{"material": "amorphous SiO₂/largely crystalline HfO₂ with an oxide layer of 75% Cs and 25% Ga", "family": "dipole layers between amorphous silica and largely crystalline hafnia", "design": {"dopant": "Ga", "codopant": "Cs", "share": 75}, "added_cations_1e14_per_cm2": {"Cs": 5.44, "Ga": 1.81}, "method": "Learned potentials made this structure. NEP89 quenched the two films, and PET-MAD relaxed them, and then, with every mass set to 25 u, melted the middle of the stack at 5000 K, held it at 3200 K for 4.5 ps, cooled it to 1400 K in 9 ps and then to 100 K, and relaxed it. r²SCAN at 500 eV (PAW, Γ point, dipole correction) then relaxed it for up to 12 steps, towards 0.12 eV/Å. Atoms tagged 0 stayed where the potentials put them, and those tagged 2 moved as one body. The undoped stacks' and crystalline oxides' values were calculated beforehand in the DFT code, with the same PAW files. A threshold shift is the vacuum step of a blank, which is the same stack with a layer of HfO₂, less this stack's.", "check_against_measurements": "This method missed its check: for six elements, differences between mean shifts were 0.32 V off, where 0.25 was allowed and predicting no change gives 0.44. That supports a large change's direction, and not its size. The other quantities are unchecked. No measured shift was compared for Cs. No measured shift was compared for Ga.", "limits": "There is no silicon channel, gate metal or fixed charge, and the layer was put at the interface by hand. The potentials have no explicit long-range electrostatics. PET-MAD's energies favour large dipoles more than r²SCAN's do, so it probably exaggerates differences between layers. The slab's free faces can set its gap. The melt's height is fixed by an assumed volume for each oxide, which the added thickness mostly repeats.", "note": "This is one small glass. Its step scatters from glass to glass by 0.6 to 1.2 V, depending on the layer, so only the mean of many is a prediction. A state's shares are as the DFT code divides it among the atoms, and another division would give other shares.", "zero_of_the_shifts": "The blank only adds HfO₂ to HfO₂, which should shift nothing, yet its vacuum step lies 0.26 ± 0.05 V from that of the stack with no layer, for an unknown cause. So the zero of these shifts is unsure by about that much, and those from the blank were mostly more negative than the measured ones.", "threshold_shift_of_all_cells_V": {"mean": -1.679, "standard_error": 0.126, "cells": 123, "mean_from_the_stack_with_no_layer": -1.419}, "r2SCAN": {"vacuum_step_hafnia_less_silica_eV": -2.473, "slab_gap_eV": 2.529, "highest_filled_state_shares": {"Si": 0.03, "O": 0.93, "Hf": 0.0, "Cs": 0.03, "Ga": 0.0}, "lowest_empty_state_shares": {"Si": 0.0, "O": 0.49, "Hf": 0.51, "Cs": 0.01, "Ga": 0.0}, "threshold_shift_V": 0.868, "largest_force_left_eV_per_angstrom": 0.093, "dopants": {"Cs": {"effective_coordination_number": 5.38, "oxygen_bond_angstrom": 3.142, "share_of_its_oxygens_on_Si": 0.65, "share_of_its_oxygens_on_Hf": 0.46}, "Ga": {"effective_coordination_number": 3.84, "oxygen_bond_angstrom": 1.842, "share_of_its_oxygens_on_Si": 0.5, "share_of_its_oxygens_on_Hf": 0.5}}, "Si_O_Si_bridges": 43, "oxygens_on_one_Si": 10, "O_O_bonds": 0}, "structure_from_the_learned_potentials": {"cell_angstrom": [10.5, 10.5, 30.0], "elements": "Si Si O O Si O O Si O Si Si Si O O O O Si Si O O O O Si O O O O O Si O Si O O O O O Si O Si O Si O O O O O O O O O Si O Si Si Si Si O Si O O O O O Si Si O O O O O O Si O Hf O Hf O O O O O O O O O Hf O Hf Hf O O O O O O Hf Hf O Hf Hf O O O O O O Hf Hf O Hf Hf Hf O O Hf O Hf O O Hf O Hf O O Hf Hf O Hf O O O O O O Hf O O O O Hf O Hf O O Cs Cs Cs O Cs Cs O Ga Ga O O O Cs O", "tags": "01100001000110100010110101011010010101101011100000010111000111101101010122212111112121121221121211112112222111212221222222221211222111221122111111111111111111", "positions_angstrom": [[4.136, 7.156, 6.331], [8.17, 0.534, 10.212], [6.559, 0.529, 10.258], [8.192, 3.64, 8.649], [0.783, 10.255, 5.983], [3.46, 0.611, 9.015], [5.888, 6.121, 8.55], [1.97, 5.974, 11.245], [10.328, 5.417, 7.928], [1.398, 2.364, 6.477], [1.23, 7.497, 5.902], [3.75, 8.238, 11.662], [8.652, 9.621, 10.937], [1.045, 3.868, 6.053], [2.444, 2.959, 9.589], [9.166, 0.664, 8.848], [3.33, 0.616, 7.408], [4.938, 7.411, 8.946], [4.477, 8.8, 12.93], [4.761, 0.127, 6.868], [4.637, 3.76, 14.264], [7.724, 7.086, 11.423], [5.347, 4.935, 7.528], [3.711, 1.069, 11.595], [4.253, 4.158, 8.437], [2.756, 9.287, 10.839], [7.31, 9.97, 7.084], [1.33, 6.444, 9.848], [8.989, 8.014, 10.915], [4.71, 5.647, 6.212], [8.859, 3.377, 10.115], [0.608, 2.029, 7.858], [0.932, 1.259, 5.348], [1.245, 0.906, 10.354], [3.703, 7.352, 7.89], [3.149, 4.926, 10.943], [5.804, 9.42, 7.152], [5.071, 3.234, 10.592], [7.836, 5.584, 12.146], [8.168, 1.87, 6.703], [1.024, 2.261, 9.436], [9.794, 10.191, 6.579], [8.519, 1.979, 10.901], [6.268, 2.12, 12.859], [0.808, 5.419, 12.252], [0.265, 6.257, 5.459], [1.03, 7.616, 7.532], [5.348, 8.243, 6.084], [2.071, 10.156, 7.001], [5.714, 8.797, 8.656], [7.937, 3.423, 7.076], [10.473, 3.31, 10.041], [8.584, 0.428, 7.326], [2.814, 0.352, 10.471], [3.768, 3.813, 9.92], [10.407, 6.508, 13.134], [6.418, 3.913, 6.899], [10.377, 4.962, 6.366], [2.784, 7.264, 5.474], [2.62, 7.143, 12.148], [10.126, 7.784, 12.067], [8.459, 4.629, 11.011], [6.525, 4.92, 12.782], [0.256, 6.779, 8.697], [6.073, 3.539, 13.659], [4.58, 7.428, 10.503], [2.973, 2.084, 6.778], [9.527, 7.564, 9.436], [0.846, 8.879, 5.132], [8.942, 5.8, 13.335], [8.918, 4.305, 6.121], [7.652, 3.089, 16.32], [3.48, 0.33, 24.804], [10.1, 7.328, 23.34], [5.966, 2.078, 23.04], [5.958, 3.833, 19.185], [5.963, 5.578, 23.048], [6.937, 2.076, 19.469], [4.814, 3.744, 21.206], [10.054, 3.727, 21.29], [0.733, 0.853, 17.367], [9.642, 6.901, 21.005], [0.714, 9.076, 23.048], [4.343, 2.436, 18.917], [0.712, 5.579, 23.054], [7.628, 6.027, 21.062], [9.25, 3.418, 16.476], [2.187, 2.079, 24.432], [0.614, 0.457, 19.342], [8.728, 3.827, 24.809], [8.689, 2.084, 22.845], [2.054, 3.411, 16.659], [7.539, 10.489, 20.549], [3.442, 2.085, 22.848], [3.814, 9.049, 19.352], [10.099, 3.828, 23.337], [2.59, 8.792, 20.792], [2.37, 4.127, 20.818], [0.317, 2.858, 17.54], [8.547, 2.248, 20.746], [5.964, 9.077, 23.045], [9.207, 9.714, 18.672], [0.402, 4.675, 18.646], [3.44, 9.076, 22.852], [3.478, 3.828, 24.807], [8.686, 5.577, 22.852], [2.186, 5.577, 24.437], [9.086, 9.054, 20.581], [0.713, 8.976, 19.973], [5.677, 9.317, 20.247], [2.185, 9.076, 24.436], [7.658, 0.496, 18.385], [8.728, 0.331, 24.799], [8.727, 7.328, 24.81], [7.435, 9.076, 24.433], [5.931, 5.75, 19.996], [10.103, 0.328, 23.332], [6.287, 3.827, 24.858], [3.437, 5.577, 22.85], [7.436, 2.079, 24.429], [3.477, 7.327, 24.805], [4.852, 0.329, 23.334], [6.289, 0.33, 24.858], [1.037, 3.826, 24.864], [0.703, 5.195, 20.471], [7.434, 5.577, 24.435], [6.771, 3.992, 17.378], [3.309, 2.078, 20.7], [1.04, 0.329, 24.858], [1.037, 7.33, 24.868], [6.286, 7.328, 24.861], [2.188, 0.367, 20.752], [4.773, 0.389, 21.215], [9.924, 0.45, 21.195], [4.849, 3.828, 23.333], [8.689, 9.074, 22.85], [9.547, 1.897, 19.056], [7.315, 7.941, 20.497], [0.715, 2.08, 23.045], [4.849, 7.326, 23.334], [2.124, 6.744, 20.57], [3.893, 5.632, 20.635], [7.783, 4.175, 20.36], [1.78, 2.289, 19.214], [9.511, 6.61, 16.824], [1.37, 9.618, 13.677], [6.961, 9.848, 13.653], [0.546, 7.023, 14.47], [3.898, 0.373, 16.855], [2.121, 3.02, 13.456], [7.247, 3.468, 14.817], [5.473, 1.636, 11.291], [2.966, 3.545, 18.204], [6.163, 9.761, 18.355], [3.962, 5.002, 18.667], [7.445, 1.49, 16.645], [3.957, 6.185, 15.343], [4.603, 7.542, 21.278]]}, "structure_after_r2SCAN": {"cell_angstrom": [10.5, 10.5, 30.0], "elements": "Si Si O O Si O O Si O Si Si Si O O O O Si Si O O O O Si O O O O O Si O Si O O O O O Si O Si O Si O O O O O O O O O Si O Si Si Si Si O Si O O O O O Si Si O O O O O O Si O Hf O Hf O O O O O O O O O Hf O Hf Hf O O O O O O Hf Hf O Hf Hf O O O O O O Hf Hf O Hf Hf Hf O O Hf O Hf O O Hf O Hf O O Hf Hf O Hf O O O O O O Hf O O O O Hf O Hf O O Cs Cs Cs O Cs Cs O Ga Ga O O O Cs O", "tags": "01100001000110100010110101011010010101101011100000010111000111101101010122212111112121121221121211112112222111212221222222221211222111221122111111111111111111", "positions_angstrom": [[4.136, 7.156, 6.331], [8.169, 0.546, 10.193], [6.56, 0.523, 10.213], [8.192, 3.64, 8.649], [0.783, 10.255, 5.983], [3.46, 0.611, 9.015], [5.888, 6.121, 8.55], [1.941, 5.969, 11.247], [10.328, 5.417, 7.928], [1.398, 2.364, 6.477], [1.23, 7.497, 5.902], [3.714, 8.234, 11.646], [8.648, 9.631, 10.917], [1.045, 3.868, 6.053], [2.438, 2.961, 9.579], [9.166, 0.664, 8.848], [3.33, 0.616, 7.408], [4.938, 7.411, 8.946], [4.466, 8.792, 12.906], [4.761, 0.127, 6.868], [4.876, 3.721, 14.426], [7.701, 7.107, 11.365], [5.347, 4.935, 7.528], [3.706, 1.002, 11.581], [4.253, 4.158, 8.437], [2.709, 9.258, 10.818], [7.31, 9.97, 7.084], [1.316, 6.447, 9.855], [8.983, 8.025, 10.877], [4.71, 5.647, 6.212], [8.865, 3.384, 10.108], [0.608, 2.029, 7.858], [0.932, 1.259, 5.348], [1.237, 0.901, 10.341], [3.703, 7.352, 7.89], [3.124, 4.925, 10.947], [5.804, 9.42, 7.152], [5.02, 3.217, 10.618], [7.818, 5.606, 12.088], [8.168, 1.87, 6.703], [1.021, 2.259, 9.431], [9.794, 10.191, 6.579], [8.502, 1.989, 10.895], [6.214, 2.052, 12.819], [0.782, 5.418, 12.261], [0.265, 6.257, 5.459], [1.03, 7.616, 7.532], [5.348, 8.243, 6.084], [2.071, 10.156, 7.001], [5.714, 8.797, 8.656], [7.937, 3.423, 7.076], [10.475, 3.302, 10.043], [8.584, 0.428, 7.326], [2.789, 0.321, 10.451], [3.749, 3.824, 9.911], [10.376, 6.53, 13.106], [6.418, 3.913, 6.899], [10.377, 4.962, 6.366], [2.784, 7.264, 5.474], [2.602, 7.134, 12.153], [10.119, 7.796, 12.031], [8.509, 4.659, 10.992], [6.5, 4.902, 12.668], [0.256, 6.779, 8.697], [6.192, 3.505, 13.585], [4.558, 7.424, 10.5], [2.973, 2.084, 6.778], [9.52, 7.577, 9.405], [0.846, 8.879, 5.132], [8.884, 5.873, 13.307], [8.918, 4.305, 6.121], [8.11, 3.004, 15.899], [3.951, 0.258, 24.335], [10.571, 7.256, 22.871], [6.437, 2.007, 22.571], [6.428, 3.758, 18.753], [6.434, 5.506, 22.578], [7.424, 2.012, 19.08], [5.285, 3.662, 20.742], [10.532, 3.666, 20.834], [1.209, 0.834, 16.874], [10.154, 6.856, 20.599], [1.186, 9.005, 22.579], [4.839, 2.325, 18.43], [1.183, 5.507, 22.584], [8.07, 5.956, 20.613], [9.716, 3.304, 15.967], [2.658, 2.007, 23.963], [1.098, 0.393, 18.829], [9.199, 3.755, 24.34], [9.16, 2.012, 22.376], [2.446, 3.442, 16.223], [8.005, 10.364, 20.07], [3.913, 2.014, 22.379], [4.286, 8.986, 18.866], [10.57, 3.756, 22.868], [3.073, 8.754, 20.315], [2.823, 4.072, 20.362], [0.753, 2.854, 17.115], [9.062, 2.211, 20.291], [6.436, 9.006, 22.576], [9.695, 9.675, 18.202], [0.754, 4.646, 18.229], [3.911, 9.004, 22.382], [3.949, 3.756, 24.338], [9.157, 5.505, 22.383], [2.657, 5.505, 23.968], [9.595, 8.978, 20.096], [1.206, 8.919, 19.483], [6.164, 9.216, 19.761], [2.656, 9.005, 23.966], [8.115, 0.428, 17.964], [9.199, 0.259, 24.33], [9.198, 7.256, 24.341], [7.906, 9.005, 23.964], [6.384, 5.683, 19.553], [10.574, 0.257, 22.863], [6.758, 3.755, 24.389], [3.908, 5.505, 22.381], [7.908, 2.007, 23.96], [3.948, 7.255, 24.336], [5.324, 0.257, 22.865], [6.76, 0.258, 24.389], [1.508, 3.755, 24.395], [1.162, 5.174, 20.02], [7.906, 5.505, 23.966], [7.335, 3.932, 17.008], [3.765, 2.023, 20.214], [1.511, 0.257, 24.389], [1.508, 7.258, 24.399], [6.758, 7.257, 24.392], [2.658, 0.321, 20.281], [5.252, 0.282, 20.748], [10.395, 0.386, 20.728], [5.32, 3.756, 22.864], [9.16, 9.002, 22.381], [10.021, 1.834, 18.594], [7.84, 7.833, 19.926], [1.186, 2.008, 22.576], [5.32, 7.254, 22.865], [2.61, 6.691, 20.081], [4.349, 5.56, 20.157], [8.278, 4.146, 19.887], [2.266, 2.248, 18.73], [9.267, 6.461, 16.611], [1.301, 9.692, 13.779], [7.021, 9.756, 13.542], [0.503, 7.039, 14.45], [4.415, 0.339, 16.191], [2.332, 2.988, 13.315], [7.593, 3.41, 14.45], [5.445, 1.596, 11.235], [3.503, 3.425, 17.661], [6.653, 9.662, 17.864], [4.451, 4.88, 18.224], [7.878, 1.415, 16.23], [3.724, 6.247, 14.987], [5.097, 7.478, 20.81]]}, "run_times": ["melt and quench of 2 cells with the learned potential PET-MAD, 64 runs (158 atoms): 3,193 to 6,081 s each on 4 vCPUs (AMD EPYC).", "r²SCAN relaxation, 125 runs (158 atoms): 126 to 1,366 s each on 16 vCPUs (AMD EPYC, Intel Xeon).", "HSE06 single point, 4 runs (158 atoms): 643 to 978 s each on 16 vCPUs (AMD EPYC, Intel Xeon)."]}